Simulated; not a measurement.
{"formula": "ZrIrSi2", "space_group": "Cmcm", "property": "plasma frequency and Fermi velocity", "method": {"name": "r²SCAN", "program": "The DFT code and BoltzTraP2 26.3.1", "known_error": "In our tests on 28 metals, its plasma frequencies missed the measured ones by 13% in the median and were mostly too high, most of all in the magnets Fe and FeSn, at 1.7 and 2.6 times the measured."}, "notes": ["BoltzTraP2 interpolated the bands from 1943 irreducible k-points. The sums over the Fermi surface are at 300 K, without spin–orbit coupling. The plasma frequency is Drude's, unscreened. All electrons are taken to have one mean free path λ, which isn't calculated. Correlations that make electrons heavier are left out."], "structure": {"cell": {"a": 3.676, "b": 17.741, "c": 3.966}, "sites": [["Zr", "4c", 0, 0.0852, 0.25], ["Ir", "4c", 0, 0.3319, 0.25], ["Si", "4c", 0, 0.4637, 0.25], ["Si", "4c", 0, 0.7454, 0.25]], "relaxed_in": "r²SCAN", "starting_structure": "a calculated one from the Alexandria database"}, "values": {"plasma_frequency_eV": 4.18, "rms_fermi_velocity_1e5_m_per_s": 4.39, "resistivity_times_mean_free_path_1e-16_ohm_m2": 13.5, "lowest_plasma_frequency_eV": 2.93, "highest_plasma_frequency_eV": 5.06, "resistivity_times_mean_free_path_along_best_axis_1e-16_ohm_m2": 9.97, "resistivity_times_mean_free_path_along_worst_axis_1e-16_ohm_m2": 24.3}, "ground_state": {"method": "r²SCAN", "program": "dft", "energy_above_hull_meV_per_atom": 72, "magnetic_order": "none"}, "notes_on_the_results": {"notes": ["The plasma frequency is 5.06 eV along a, 4.26 along c and 2.93 along b, with a root mean square of 4.18. On their own k-mesh, these sums have 0.56 states per eV and atom at the Fermi level.", "The resistivity times λ is 9.97 × 10⁻¹⁶ Ω m² along a, 12.5 along c and 24.3 along b, with a harmonic mean of 13.5."]}, "run_times": {"this_property": ["r²SCAN single point with band energies (8 atoms, 384 k-points, bands at 108 k-points): 26 s on 4 vCPUs (Intel Xeon).", "r²SCAN single point with band energies, 6 runs (8 atoms, 384 k-points): from 7 s (bands at 275 k-points) to 27 s (bands at 1,943 k-points) on 16 vCPUs, summing to 73 s.", "BoltzTraP2, band interpolation and Boltzmann transport, 4 runs (8 atoms, 5 bands): from 3 s (108 irreducible k-points) to 19 s (1,943 irreducible k-points) on 4 vCPUs (Intel Xeon), summing to 32 s.", "Together these used 23 vCPU-minutes."]}}